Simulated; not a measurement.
{"formula": "K2TeO3", "space_group": "P-3", "property": "spin–orbit splittings at the band edges", "method": {"name": "r²SCAN with spin–orbit coupling", "program": "dft", "known_error": "In our tests on 11 semiconductors with no atom heavier than tellurium, r²SCAN's split-off energies were typically 5% under the measured ones (in Carrier and Wei, arXiv:cond-mat/0403409), while its gaps are usually too narrow, and its spin splittings have had only one test against measurement (Sakano et al., arXiv:1205.3005)."}, "notes": ["The bands, and so the gap, were made self-consistent with spin–orbit coupling, with no atom moved.", "The crystal has an inversion, which with time reversal keeps every level twofold, so no band's spins are split.", "Coordinates of k are in the reciprocal axes of the conventional cell.", "The remaining notes are on the crystal's structure and ground state.", "The gap in r²SCAN is typically 20 to 30% too narrow, by our tests."], "values": {"r²SCAN_gap_without_the_coupling_eV": 3.91, "r²SCAN_gap_with_the_coupling_eV": 3.91, "valence_top_at": "A", "conduction_bottom_at": "near k = (0.33, 0.33, 0.21)", "valence_spin_splitting_meV": 0, "valence_spin_splitting_coefficient_α_eV_Å": 0, "conduction_spin_splitting_meV": 0, "conduction_spin_splitting_coefficient_α_eV_Å": 0}, "structure": {"cell": {"a": 6.293, "c": 7.045}, "sites": [["K", "1a", 0, 0, 0], ["K", "1b", 0, 0, 0.5], ["K", "2d", "1/3", "2/3", 0.1211], ["Te", "2d", "1/3", "2/3", 0.6419], ["O", "6g", 0.1058, 0.3792, 0.7635]], "relaxed_in": "r²SCAN", "starting_structure": "a measured one from the Crystallography Open Database"}, "ground_state": {"method": "r²SCAN", "program": "dft", "energy_above_hull_meV_per_atom": 0, "magnetic_order": "none"}, "notes_on_the_results": {"notes": ["Without the coupling, neither edge is a threefold level that lies clear of the other bands, so no split-off energy is given."]}, "run_times": {"this_property": ["r²SCAN+SOC single point with band energies (12 atoms, 4×4×4 k-mesh, with a search for the band edges over many further k-points): 9 s on 16 vCPUs (AMD EPYC)."]}}